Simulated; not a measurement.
{"formula": "YAl2", "space_group": "Fd-3m", "property": "relaxed structure and ground state", "method": {"name": "SCAN", "program": "VASP 6.6.1", "in_general": "The crystal is relaxed with density functional theory in VASP, a plane-wave PAW code, using SCAN, a meta-GGA functional, with spin. DFT starts from a learned potential's guess (PET-MAD or PET-OMat) where that lies near the starting structure, and from the starting structure too where the guess goes far. A few collinear magnetic orders are tried wherever a moment survives, and the relaxation keeps the starting symmetry unless such an order lowers it. All this is at 0 K, for perfectly ordered crystals, without zero-point energy, spin–orbit coupling, a Hubbard U or long-range dispersion forces. VASP gives the energies, forces and stresses, and our own optimiser moves the atoms and the cell, with the stress corrected for the finite cutoff."}, "values": {"volume_Å3_per_atom": 20.19, "density_g_per_cm3": 3.92, "formation_energy_eV_per_atom": -0.566, "band_gap_eV": 0.0, "magnetic_order": "none"}, "structure": {"origin_choice": 2, "cell": {"a": 7.854}, "sites": [["Y", "8a", 0.125, 0.125, 0.125], ["Al", "16d", 0.5, 0.5, 0.5]], "relaxed_in": "SCAN", "starting_structure": "a calculated one from the Materials Project", "before_relaxation": {"space_group": "Fd-3m", "origin_choice": 2, "cell": {"a": 7.849}, "sites": [["Y", "8a", 0.125, 0.125, 0.125], ["Al", "16d", 0.5, 0.5, 0.5]]}}, "notes_on_the_results": {"notes": ["Relaxed YAl₂: space group Fd-3m, 6 atoms in the primitive cell, 20.19 Å³ per atom, 3.92 g/cm³", "Neighbours: Y has 12 Al at 3.26 Å and 4 Y at 3.40 Å. Al has 6 Al at 2.78 Å and 6 Y at 3.26 Å [icosahedron].", "Formation energy: −0.566 eV per atom, from hcp Y (space group P6_3/mmc, ferromagnetic in SCAN, unlike the real metal) and fcc Al (space group Fm-3m).", "Magnetism: no moments. No lower state came from starting with parallel spins.", "Band gap (SCAN): none, so it is a metal. The density of states at the Fermi level, averaged over about 0.1 eV, is 0.56 per eV per atom."]}, "run_times": {"this_calculation": ["VASP, SCAN single point, 4 runs (6 atoms): from 55 s (6×6×6 k-mesh, light settings) to 2.2 min (6×6×6 k-mesh, spin-polarised, light settings) on 4 vCPUs (AMD EPYC), summing to 7.0 min.", "The learned potential PET-OMat, finite-difference Hessian to precondition DFT's relaxation (6 atoms): 10 s on 4 vCPUs (AMD EPYC).", "VASP, SCAN relaxation (6 atoms, 6×6×6 k-mesh, 3 steps): 5.0 min on 4 vCPUs (AMD EPYC).", "VASP, SCAN single point with band energies (6 atoms, 7×7×7 k-mesh, bands at 45 k-points): 4.4 min on 4 vCPUs (AMD EPYC).", "Together these used 66 vCPU-minutes."]}}